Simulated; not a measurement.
{"formula": "BaCaFeF7", "space_group": "P2/c", "property": "relaxed structure and formation energy", "method": {"name": "r²SCAN+U (U = 2.5 eV on Fe)", "program": "dft", "known_error": "On oxides and halides with a U in our tests, it missed measured formation enthalpies by 0.03 eV per atom and volumes by 1% on average. Its competing phases and elements may have used any of our builds. Put on one zero, their energies agreed within 0.13 meV per atom in nine of ten, but about one magnetic run in fifty ended in another state."}, "notes": ["A learned potential took the relaxation's first steps, and DFT finished it. No distortion of lower symmetry was looked for, except any that an order of spins or orbitals brings, so the crystal may be unstable against one.", "The hull is built from a list of measured and predicted phases of these elements, in the same method. Most of those were relaxed by a learned potential and then loosely by DFT, which in a few left the potential's cell as it was.", "The energies of the metals with a U, and of O₂, F₂ and Cl₂, each have a shift that is fitted to measured formation enthalpies.", "In our tests on fluorides of Cr and Co, the method favoured the metal's higher valence by about 0.2 eV per metal atom, which bears on the energy above the hull.", "A label such as Ca1 counts that element's sites, in the structure's order.", "The formation energy is relative to bcc Ba, fcc Ca, Fe's fitted energy and F₂'s fitted energy.", "Our list of phases has no other structure of this formula, so none was compared.", "In our tests on five chlorides and bromides, the gap in r²SCAN with a U was up to 1.5 eV too narrow. We have tested no fluoride, whose gap may be several eV too narrow.", "r²SCAN+U can choose the wrong magnetic order, or give one to a crystal that really has none."], "structure": {"cell": {"a": 5.428, "b": 5.435, "c": 19.715, "beta": 103.71}, "sites": [["Ba", "4g", 0.1785, 0.2398, 0.4309], ["Ca", "2e", 0, 0.6798, 0.25], ["Ca", "2f", 0.5, 0.2099, 0.25], ["Fe", "4g", 0.3244, 0.2265, 0.6193], ["F", "4g", 0.0035, 0.2846, 0.9439], ["F", "4g", 0.1496, 0.0207, 0.6777], ["F", "4g", 0.24, 0.3795, 0.3102], ["F", "4g", 0.2474, 0.4971, 0.6756], ["F", "4g", 0.3412, 0.0631, 0.0632], ["F", "4g", 0.3696, 0.1218, 0.8146], ["F", "4g", 0.4778, 0.4061, 0.5596]], "relaxed_in": "r²SCAN+U (U = 2.5 eV on Fe)", "before_relaxation": {"source": "a guess, made by putting other elements into another crystal's structure, and relaxing or resizing it with learned potentials", "space_group": "P2/c", "cell": {"a": 5.417, "b": 5.452, "c": 19.651, "beta": 103.93}, "sites": [["Ba", "4g", 0.174, 0.2364, 0.4317], ["Ca", "2e", 0, 0.676, 0.25], ["Ca", "2f", 0.5, 0.2071, 0.25], ["Fe", "4g", 0.3267, 0.2298, 0.6194], ["F", "4g", 0.0031, 0.2877, 0.944], ["F", "4g", 0.1487, 0.022, 0.6759], ["F", "4g", 0.2381, 0.373, 0.3109], ["F", "4g", 0.2495, 0.4976, 0.6761], ["F", "4g", 0.3476, 0.0557, 0.0625], ["F", "4g", 0.3685, 0.1253, 0.8136], ["F", "4g", 0.4768, 0.4159, 0.5609]]}}, "values": {"formation_energy_eV_per_atom": -3.626, "energy_above_hull_meV_per_atom": 3, "band_gap_eV": 3.92, "gap_is_direct": true, "least_direct_gap_eV": 3.92, "density_g_per_cm3": 4.31, "volume_Å3_per_atom": 14.13, "magnetic_order": "antiferromagnetic", "kind_of_order_is_decided_in_this_method": true, "net_moment_μB_per_formula_unit": 0.0, "dimensions_of_bonding": 3, "is_polar": false, "nearest_neighbours_Å": {"Fe–F": 1.87, "Ca–F": 2.24, "Ba–F": 2.59}, "neighbours": {"Ba": "11 F at 2.59 to 3.08 Å [1 more F at 3.36 Å]", "Ca1 and Ca2": "8 F at 2.24 to 2.44 Å", "Fe": "6 F at 1.87 to 2.00 Å [FeF₆ octahedron, angles 84 to 99°]", "F1 and F5": "1 Fe at 1.94 Å and 3 Ba at 2.75 to 3.03 Å", "F2 and F4": "1 Fe at 1.95 to 2.00 Å, 2 Ca at 2.37 to 2.44 Å and 1 Ba at 2.82 to 3.08 Å", "F3": "2 Ca at 2.24 and 2.25 Å (112° apart) and 1 Ba at 2.59 Å", "F6": "1 Fe at 1.94 Å and 2 Ca at 2.37 and 2.41 Å", "F7": "1 Fe at 1.87 Å and 2 Ba at 2.66 and 2.82 Å"}, "shortest_distances_of_other_pairs_Å": {"Ca–Fe": 3.47, "Ba–Fe": 3.61, "Ca–Ca": 3.73}, "lowest_mixture_of_other_formulas": [{"formula": "BaFeF5", "space_group": "P2_1/c", "share_of_atoms": 0.7, "formation_energy_eV_per_atom": -3.359, "structure_is_from": "the Materials Project"}, {"formula": "CaF2", "space_group": "Fm-3m", "share_of_atoms": 0.3, "formation_energy_eV_per_atom": -4.259, "structure_is_from": "the Materials Project"}], "energy_above_that_mixture_meV_per_atom": 3}, "notes_on_the_results": {"notes": ["Through its 11 F, Ba shares faces with 1 Ba and 2 Fe, edges with 3 Ba, 2 Ca and 1 Fe, and corners with 4 Ba, 2 Ca and 2 Fe. Through its 8 F, each Ca shares edges with 2 Ba, 4 Ca and 2 Fe, and corners with 2 Ba and 2 Fe. Through its 6 F, Fe shares faces with 2 Ba, edges with 1 Ba and 2 Ca, and corners with 2 Ba and 2 Ca.", "The relaxed crystal is itself among the listed phases, one built by analogy with a form of BaCaCrF₇.", "Occupations of the d shells' natural orbitals, out of 1 for each spin, with U = 2.5 eV on Fe: Fe, majority 1.00, 0.99 × 4 and minority 0.21 × 2, 0.08 × 3.", "The band gap is direct, at Γ."]}, "run_times": {"relaxation_and_ground_state": ["The learned potential PET-OMat, first guess at the structure, which DFT may not use (40 atoms): 17 s on 4 vCPUs (AMD EPYC).", "r²SCAN+U single point, 26 runs (spin-polarised): from 13 s (40 atoms, 18 k-points, light settings) to 1.8 min (40 atoms, 80 k-points) on 16 vCPUs, summing to 14 min.", "r²SCAN+U single point (40 atoms, 18 k-points, light settings): 26 s on 4 vCPUs (AMD EPYC).", "r²SCAN+U relaxation (40 atoms, 18 k-points, spin-polarised, 7 steps): 39 s on 16 vCPUs (AMD EPYC).", "r²SCAN+U single point with band energies, 2 runs (40 atoms, 80 k-points, spin-polarised): 95 s (bands at 23 k-points) and 2.5 min (bands at 53 k-points) on 16 vCPUs (AMD EPYC).", "Together these used 5.1 vCPU-hours."]}}